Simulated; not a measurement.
{"what": "The least recoil energy that knocks Ge off a surface, as in sputtering and in the ion step of plasma atomic layer etching", "surface": "Si₀.₅Ge₀.₅(100)-(2×1), with one H on each dimer atom", "kick": "It's given to the Ge atom, along the outward normal.", "series": "Other records change the material, its ending, the modifier, its coverage, the kicked atoms or the angle.", "method": "Born–Oppenheimer molecular dynamics in plane-wave PAW DFT, with r²SCAN in VASP, a cutoff of 400 eV and no dipole correction. It has a shifted 2×2 mesh, Gaussian smearing of 0.08 eV, whose free energy it follows, and the PAW files Ge, H and Si.", "search": "The kicked atoms are given one common velocity, and the rest start still, at 0 K. Velocity Verlet moves them on VASP's forces, with no thermostat and a time step that keeps each move under about 0.1 Å. As bonds stretch, the electrons are solved again from spin-polarised starts, and a lower state is taken. A trial near the threshold then goes back to about where that state became the lower. The energy that it still gains is added to the outward motion of the kicked atoms and their ligands. A trial ends once the leading atom has turned back, or has come clear, with whatever it carries, by 2.5 Å more than the covalent radii's sum and at least 4 Å, or by 0.8 Å less once it's over the whole slab and pulled by under 0.2 eV/Å. One that does neither in 1.6 ps or 700 steps, or that nears the slab's next image, counts as not leaving. One that is clear counts as leaving if it has energy to spare. That is its kinetic energy along the normal, less the binding that remains and the numerical drift of the total energy, of which a hot molecule, or one with atoms that weren't kicked, is charged only its rise's share. The binding comes from the slab and the fragment calculated apart, each neutral and as it stands. Kicks are tried until one that takes it off and one that doesn't lie within 6%. That assumes that a stronger kick never does less, which can fail where the atom runs into others or can take them with it. Where that seemed likely, a weaker kick was tried too.", "limits": "This is one site and one direction, and counts only the first flight. What leaves is taken to be neutral, and the electrons stay in their lowest state that was found. Their total spin is free to change, which a real flight may be too quick for, and would then cost more. There are no vibrations, which would spread the threshold, and no spin–orbit coupling, which would lower it for a heavy open-shell atom. It isn't the ion energy at which sputtering begins, since an ion passes on only part of its energy, and that has to be turned outwards.", "check_against_measurements": "Three thresholds in r²SCAN were checked against electron-beam damage. A threshold's largest part is the energy to free an atom, which was checked by 24 elements' cohesive energies, without zero-point or spin–orbit terms. In r²SCAN those are a mean of 0.36 eV (6%) off, and the differences between elements 0.51 eV (25%), of which 94% have the right sign. The three thresholds meet the marks that were set beforehand, and those differences miss theirs, of 20%. Neither check has a surface of this sort, so it's unchecked.", "slab": "Ge₂₈H₂₄Si₂₈, over 122 Å². The slab was cut from the bulk crystal, with 7 atomic layers and an H-capped back. The lowest 2 layers and their H are held. The alloy is one random arrangement, with each layer half Ge and every dimer Si–Ge, whereas Ge gathers at a real face. Its lattice is r²SCAN+rVV10's, from our DFT code. Its free atoms were relaxed in r²SCAN in VASP, to a largest force of 0.03 eV/Å.", "threshold_in_r²SCAN": {"eV": 10.9, "between_eV": [10.63, 11.21], "found": "as the middle of those two kicks, to within 2.7%", "the_Ge_leaves_just_above_it_as": "Ge", "ratio_to_the_frozen_removal_energy": 1.4, "note": "After a kick of 10.63 eV, Ge turns back, with any bonds to the slab stretched far or broken. It then still has 0.7 eV of sideways motion, and wasn't followed further, so it might bounce off, and a kick under this threshold remove it in the end."}, "the_kicked_atoms": {"about": "In r²SCAN, before the kick. Bonds are judged by distance, up to 1.25 times the covalent radii's sum, but none is counted between a compound's cations, and only one for an H on a non-metal. Bader's charges scatter by about 0.1 e between like atoms, and divide a bond between the host's own atoms unreliably.", "kicked_mass_Da": 72.6, "depth_of_the_Ge_under_the_highest_atom_Å": 2.66, "bonds_to_the_rest_Å": {"Ge–Ge": [2.43, 2.45, 2.45], "Ge–Si": [2.4]}, "in_the_way": "Going straight, a kicked Ge would pass 2.13 Å from Ge 55. They're 2.45 Å apart at rest, and their covalent radii sum to 2.40. So it probably has to squeeze past, and the threshold may not be a measure of its bonds alone.", "Bader_charges_e": {"the_kicked_Ge": -0.13, "mean_of_the_atoms_that_hold_it": {"Ge": -0.03, "Si": 0.81}}, "the_slab's_gap_on_these_k_points_eV": 1.71}, "frozen_removal_energy": {"about": "The energy to take the kicked atoms far away with every atom frozen, theirs and the slab's, as single points on the r²SCAN structure. The slab and the free atoms are each neutral, and each the lowest that a few starting spins led to. The other methods start from r²SCAN's electronic states, and only rVV10 has long-range dispersion. Nothing relaxes, so it's more than a desorption energy.", "eV": {"r²SCAN": 7.79, "r²SCAN+rVV10": 7.96, "PBEsol": 7.9, "RPBE": 6.73, "HSE06": 7.91}, "the_methods": "agree that it costs energy", "spread_eV": 1.23, "spread_%_of_r²SCAN's": 15.8, "moments_in_r²SCAN_μB": {"free Ge": 2, "the slab that is left": 0.0}}, "trials_in_r²SCAN": [{"kick_eV": 10.63, "outcome": "the Ge turned back, while still moving fast sideways", "after_fs": 298, "steps_calculated": 146, "highest_rise_Å": 5.58, "gained_by_changes_of_spin_state_eV": 0.04, "drift_of_the_total_energy_%_of_the_kick": 0.2}, {"kick_eV": 11.21, "outcome": "Ge leaves", "after_fs": 226, "steps_calculated": 112, "highest_rise_Å": 6.12, "kinetic_energy_along_the_normal_eV": 0.5, "binding_that_remains_eV": 0.11, "spare_eV": 0.38, "gained_by_changes_of_spin_state_eV": 0.04, "drift_of_the_total_energy_%_of_the_kick": 0.0}], "the_slowest_flight_that_left": {"about": "In r²SCAN, after the kick of 11.21 eV. The rise, the kinetic energy and the pull are along the normal, for the centre of mass of the kicked atoms with any ligands that hung on them, less any that have broken away. Their moment is that within the PAW spheres, which hold only part of it.", "columns": ["fs", "rise_Å", "kinetic_energy_eV", "the_cell's_potential_energy_eV", "pull_back_eV_per_Å", "moment_μB"], "rows": [[9.7, 0.52, 9.95, 1.21, 4.16, 0.0], [20.75, 1.05, 7.75, 2.8, 3.42, 0.0], [32.67, 1.57, 6.48, 3.42, 1.72, 0.0], [43.49, 2.0, 5.85, 3.91, 1.27, 0.0], [56.69, 2.51, 5.22, 4.66, 1.33, 0.02], [72.09, 3.06, 4.37, 5.55, 1.65, 0.01], [87.49, 3.56, 3.54, 6.37, 1.71, 0.0], [102.89, 4.0, 2.75, 7.06, 1.81, 0.0], [124.89, 4.55, 1.9, 8.03, 1.43, 0.53], [149.09, 5.04, 1.25, 8.86, 1.16, 0.6], [177.69, 5.5, 0.81, 9.33, 0.72, 0.68], [217.29, 6.02, 0.52, 9.23, 0.3, 0.74]], "hardest_pull_eV_per_Å": 4.4, "at_a_rise_of_Å": 0.7, "as_Ge_comes_clear": {"angle_from_the_normal_deg": 36, "kinetic_energy_of_its_sideways_motion_eV": 0.26, "kinetic_energy_of_the_slab_eV": 1.2, "largest_move_of_an_atom_of_the_slab_Å": 1.67}}, "least_energy_of_a_particle_that_could_give_the_kick": {"about": "By the kinematics of one elastic head-on collision, from the r²SCAN threshold. They hold only for one direct hit from behind the atom, as by an electron that has crossed a thin foil, and aren't thresholds for a plasma's ions.", "an_ion_eV": {"He": 55.1, "Ne": 16.0, "Ar": 11.9, "Kr": 11.0, "Xe": 11.9}, "an_electron_keV": 283.0}, "tests_of_the_method": {"The frozen removal energy in r²SCAN on a Γ-centred 3×3 mesh": {"eV": 7.82, "difference_eV": 0.02, "difference_%": 0.3}}, "structure": {"about": "In Å, with atoms counted from 0.", "cell": [[11.067, 0.0, 0.0], [0.0, 11.067, 0.0], [0.0, 0.0, 24.6]], "symbols": ["Si", "Si", "Ge", "Si", "Ge", "Si", "Ge", "Ge", "Ge", "Si", "Ge", "Si", "Si", "Si", "Ge", "Ge", "Si", "Ge", "Ge", "Si", "Ge", "Si", "Si", "Ge", "Si", "Ge", "Si", "Ge", "Si", "Ge", "Ge", "Si", "Ge", "Si", "Si", "Ge", "Si", "Ge", "Ge", "Si", "Ge", "Si", "Si", "Ge", "Ge", "Ge", "Si", "Si", "Si", "Ge", "Si", "Ge", "Si", "Ge", "Si", "Ge", "H", "H", "H", "H", "H", "H", "H", "H", "H", "H", "H", "H", "H", "H", "H", "H", "H", "H", "H", "H", "H", "H", "H", "H"], "positions": [[8.3, 5.533, 2.959], [0.0, 8.3, 2.959], [8.3, 0.0, 2.959], [0.0, 2.767, 2.959], [2.767, 5.533, 2.959], [5.533, 8.3, 2.959], [2.767, 0.0, 2.959], [5.533, 2.767, 2.959], [9.683, 4.15, 4.343], [1.383, 6.917, 4.343], [9.683, 9.683, 4.343], [1.383, 1.383, 4.343], [4.15, 4.15, 4.343], [6.917, 6.917, 4.343], [4.15, 9.683, 4.343], [6.917, 1.383, 4.343], [0.055, 5.512, 5.702], [2.754, 8.278, 5.742], [11.064, 0.047, 5.761], [2.722, 2.809, 5.672], [5.534, 5.534, 5.721], [8.256, 8.3, 5.685], [5.55, 11.046, 5.715], [8.334, 2.74, 5.787], [1.366, 4.125, 7.134], [4.163, 6.92, 7.224], [1.399, 9.705, 7.058], [4.115, 1.384, 6.985], [6.936, 4.166, 7.061], [9.664, 6.899, 6.986], [6.907, 9.665, 7.171], [9.717, 1.401, 7.233], [2.729, 5.491, 8.616], [5.537, 8.306, 8.647], [2.767, 11.056, 8.361], [5.536, 2.775, 8.365], [8.276, 5.544, 8.36], [11.053, 8.326, 8.363], [8.342, 11.059, 8.639], [0.038, 2.762, 8.582], [4.227, 4.078, 9.95], [6.988, 6.837, 9.846], [4.083, 9.777, 9.839], [6.827, 1.436, 9.937], [9.633, 4.238, 9.854], [1.286, 6.985, 9.929], [9.784, 9.611, 9.916], [1.457, 1.285, 9.824], [6.066, 5.081, 11.116], [8.8, 7.782, 11.122], [4.993, 0.453, 11.114], [7.776, 3.325, 11.162], [10.526, 6.05, 11.139], [2.265, 8.878, 11.125], [0.508, 10.594, 11.073], [3.258, 2.177, 11.147], [7.483, 4.721, 2.046], [9.133, 6.326, 2.044], [0.831, 9.102, 2.049], [10.237, 7.505, 2.044], [7.467, 10.225, 2.018], [9.121, 0.841, 2.006], [10.257, 1.954, 2.036], [0.807, 3.582, 2.037], [3.584, 6.371, 2.0], [1.93, 4.685, 2.029], [6.342, 9.119, 2.042], [4.724, 7.488, 2.036], [1.928, 10.234, 2.017], [3.598, 0.842, 2.015], [6.372, 3.599, 2.017], [4.704, 1.916, 2.021], [5.721, 5.489, 12.507], [8.372, 8.155, 12.558], [5.344, 0.043, 12.503], [8.187, 2.981, 12.611], [10.865, 5.653, 12.534], [2.665, 8.533, 12.577], [0.165, 11.002, 12.465], [2.829, 2.523, 12.589]], "held_atoms": [0, 1, 2, 3, 4, 5, 6, 7, 8, 9, 10, 11, 12, 13, 14, 15, 56, 57, 58, 59, 60, 61, 62, 63, 64, 65, 66, 67, 68, 69, 70, 71], "kicked_atoms": [40], "direction_of_the_kick": [0, 0, 1], "moves_of_over_0.2_Å_by_the_end_of_the_trial_at_11.21_eV": {"Ge 29": [-0.11, -0.08, 0.25], "Ge 30": [-0.07, -0.09, 0.2], "Ge 32": [0.31, -0.39, -0.15], "Si 33": [0.01, -0.07, 0.29], "Si 34": [0.04, 0.08, 0.22], "Ge 35": [-0.39, 0.38, 0.18], "Si 36": [-0.14, -0.08, 0.29], "Ge 37": [0.13, -0.16, 0.07], "Ge 38": [-0.2, 0.15, 0.11], "Si 39": [-0.04, -0.06, 0.24], "Ge 40": [0.4, 1.07, 6.12], "Si 41": [-0.1, -0.12, 0.38], "Si 42": [0.07, 0.05, 0.2], "Ge 43": [-0.32, 0.37, 0.24], "Ge 44": [-0.1, -0.08, 0.28], "Ge 45": [0.26, -0.26, 0.0], "Si 47": [0.0, -0.12, 0.35], "Si 48": [0.39, 0.3, 1.02], "Si 50": [0.18, -0.11, 0.33], "Ge 51": [0.04, -0.05, 0.42], "Si 54": [-0.08, -0.27, 0.12], "Ge 55": [-0.09, -0.6, 0.87], "H 72": [1.33, 0.59, 0.81], "H 73": [0.19, 0.01, 0.18], "H 74": [0.58, -0.27, 0.09], "H 75": [0.15, -0.39, 0.26], "H 78": [-0.08, -0.37, 0.15], "H 79": [-0.21, -1.43, 0.8]}}, "run_times": ["r²SCAN relaxation in VASP (80 atoms): 371 s on 32 vCPUs (AMD EPYC).", "single point in VASP (r²SCAN), 5 runs (79 to 80 atoms): 66 to 624 s each on 32 vCPUs (AMD EPYC, Intel Xeon).", "single points of a free atom or molecule in VASP, in several spin states (r²SCAN) (1 atoms): 32 s on 16 vCPUs (AMD EPYC).", "a leg of a r²SCAN trajectory in VASP, 5 runs (80 atoms): 659 to 5,095 s each on 32 vCPUs (AMD EPYC, Intel Xeon).", "single points in VASP (r²SCAN, r²SCAN+rVV10, PBEsol, RPBE), 2 runs (79 to 80 atoms): 171 to 260 s each on 32 vCPUs (AMD EPYC, Intel Xeon).", "single points of a free atom or molecule in VASP, in several spin states (r²SCAN, r²SCAN+rVV10, PBEsol, RPBE) (1 atoms): 58 s on 16 vCPUs (Intel Xeon).", "r²SCAN single point in VASP, with Bader's charges by critic2 (80 atoms): 160 s on 32 vCPUs (AMD EPYC).", "single points in VASP (r²SCAN, HSE06), 2 runs (79 to 80 atoms): 586 to 1,690 s each on 32 vCPUs (AMD EPYC).", "single points of a free atom or molecule in VASP, in several spin states (r²SCAN, HSE06) (1 atoms): 72 s on 16 vCPUs (AMD EPYC)."]}